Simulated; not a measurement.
{"material": "Tb on AlP(110)", "family": "semiconductors under one contact", "design": {"semiconductor": "AlP", "face": "(110)", "contact": "Tb"}, "name": "Tb on AlP(110)", "semiconductor": "AlP", "semiconductor_face": "(110)", "contact": "Tb", "contact_structure": "hcp", "contact_space_group": "P6_3/mmc", "spin": "none, so any magnetic order is left out", "terminating_element": null, "segregated_element": null, "method": "Periodic cells of alternating semiconductor and contact, each with two interfaces and its own orientation of the contact, which takes the strain. The learned potential PET-MAD chose each cell's endings and arrangement. Our DFT code then relaxed all but the semiconductor's middle in r²SCAN (PAW, 480 eV). A barrier joins r²SCAN's Fermi level to the bulk's HSE06 band edges through the electrostatic potential in that middle, with spin–orbit coupling in the valence edge. It and the interface energy are means of the cell's two interfaces. The interface energy is against the bulk semiconductor and the strained contact, whose strain energy is the learned potential's, at the chemical potentials given, which are in the middle of any range that is left free, and against the pure element for any added atoms. That with no reservoir has each cell at the potentials that favour it least, of those that the two crystals allow. A relaxation has settled once its forces are under 0.12 eV/Å and the next step promises under 0.03 eV, or once they are under 0.35 eV/Å and two steps have gained under 0.03 eV.", "check_against_measurements": {"summary": "The calculated electron barriers were compared with 84 published values, for cleanly laid metals and a few silicides on 16 semiconductors, and their difference between two semiconductors under one contact was 0.42 eV off (root mean square), or 0.38 eV without two partly finished cases. Diamond, SiC, GaN and ZnO were then set aside, as their barriers had been 0.6 to 1.2 eV off in separate checks of changing the contact, and on the other eleven it was 0.30 eV off, against 0.58 eV for predicting none, with barriers that were 0.16 eV too low on average, and nearly 0.4 eV on ZnS, ZnTe and CdTe. The difference between two contacts on one III–V crystal was worse than predicting none, and so was that between two nitrides or other such compounds on Si or Ge. On Ge, counting a later comparison, six of the seven contacts that were calculated under 0.35 eV measure 0.49 to 0.60. The ordered alloys, InAs, GaSb, AlSb, AlP, BP, BAs, BeTe, CdSe, the polar faces of CdS, compound contacts on any of these but Si and Ge, hole barriers, interface energies and the effect of changing the face are unchecked.", "properties": {"electron barrier": {"bar": "missed, with an error in a change of 0.42 eV, against a bar of 0.40 and 1.50 for predicting no change, once two partly finished cases are counted", "least_change_taken_as_resolved": "0.45 eV"}}, "failed": {"a barrier's change between two contacts on one III–V crystal": "an error in a change of 0.22 eV, against a bar of 0.40 and 0.17 for predicting no change", "a barrier's change between two nitrides or other such compounds on Si or Ge": "an error in a change of 0.36 eV, against a bar of 0.40 and 0.26 for predicting no change"}}, "known_limit": "Where our DFT code holds a lanthanide's 4f shell in the core, it uses pslibrary's PAW files with an added f projector. That projector was set by agreement with VASP, so a repeat in VASP isn't wholly independent.", "notes": ["the 4f electrons of Tb are held in the core, as for a trivalent atom", "every interface is clean and at 0 K; the search lets the outer 3 to 4 Å of each crystal mix, which for a reactive metal can take up most or all of the contact, as that may be only 11 Å thick", "the search is short and can miss the lowest arrangement, and the barriers have no image lowering or band bending", "the k-mesh is shifted to leave out the zone's centre, so states at a band's very edge aren't sampled; a negative barrier means that the Fermi level lies in the band, and its size is rough", "VASP supplied the band edges' small steps from the k-mesh to the true extrema, and the spin–orbit shift", "the learned potential was given Y in place of Tb"], "caution": "Some of these results are doubtful; see the notes after them.", "electron_barrier_eV": 0.5, "hole_barrier_eV": 1.75, "hse06_band_gap_eV": 2.26, "interface_energy_J_per_m2": -1.88, "interface_energy_with_no_reservoir_J_per_m2": -1.38, "values_are": "means over the cells", "cells_without_a_result": 0, "barrier_standard_error_eV": 0.13, "barrier_standard_error_is": "from these cells' scatter", "chemical_potentials_against_the_elements_eV": {"Al": -0.75, "P": -0.75, "Tb": 0.0}, "cells": [{"contact_face": "(10-10)", "contact_strains_percent": [5.9, -2.8], "area_angstrom2": 42.3, "formula": "Al24P29Tb18", "electron_barrier_eV": 0.63, "hole_barrier_eV": 1.63, "interface_energy_J_per_m2": -2.07, "k_mesh": [4, 4, 1], "largest_force_eV_per_angstrom": 0.106, "relaxation_settled": true, "thickest_mixed_layer_angstrom": 3.9, "contact_atoms": 18, "contact_atoms_over_3.6_angstrom_from_the_semiconductors": 6, "structure_from_the_learned_potential": {"lattice_angstrom": [[3.869, 5.472, 0.0], [-3.869, 5.472, 0.0], [0.002, -0.128, 38.277]], "species": ["Tb", "Tb", "Tb", "Tb", "P", "P", "Tb", "Tb", "P", "Al", "Tb", "P", "P", "Al", "P", "Al", "P", "Al", "Al", "Al", "P", "P", "Al", "P", "Al", "P", "Al", "P", "Al", "P", "Al", "P", "Al", "P", "Al", "P", "Al", "P", "Al", "P", "Al", "P", "Al", "P", "Al", "P", "Al", "P", "Al", "P", "P", "P", "Al", "Al", "Al", "P", "P", "Tb", "Al", "P", "Tb", "Tb", "P", "Tb", "Tb", "Tb", "Tb", "Tb", "Tb", "Tb", "Tb"], "cartesian_positions_angstrom": [[-1.856, 4.425, -17.721], [1.812, 4.371, -17.712], [0.098, 7.136, -16.073], [-0.077, 1.657, -16.056], [-0.038, 9.874, -15.914], [-1.909, 7.147, -14.188], [-1.965, 4.404, -14.012], [1.966, 4.415, -13.886], [1.917, 7.158, -13.797], [-0.211, 6.534, -12.715], [0.317, 1.722, -12.035], [-0.089, 4.371, -11.836], [-0.044, 9.97, -11.811], [1.224, 8.095, -11.478], [-1.947, 6.893, -9.72], [-0.014, 5.532, -9.743], [2.022, 6.858, -9.638], [0.098, 10.873, -9.576], [-1.979, 8.168, -7.756], [1.979, 8.236, -7.701], [0.02, 4.145, -7.783], [-0.018, 9.509, -7.699], [-3.863, 5.469, -5.785], [-1.938, 6.834, -5.806], [0.002, 5.476, -5.807], [1.947, 6.835, -5.804], [1.935, 2.736, -3.869], [0.0, 9.576, -3.869], [1.935, 8.208, -3.869], [0.0, 4.104, -3.869], [-3.869, 5.472, -1.935], [-1.935, 6.84, -1.935], [0.0, 5.472, -1.935], [1.935, 6.84, -1.935], [1.935, 2.736, 0.0], [0.0, 9.576, 0.0], [-1.935, 2.736, 0.0], [0.0, 4.104, 0.0], [-3.869, 5.472, 1.935], [-1.935, 6.84, 1.935], [0.0, 5.472, 1.935], [1.935, 6.84, 1.935], [-1.935, 8.208, 3.869], [0.0, 9.576, 3.869], [-1.935, 2.736, 3.869], [0.0, 4.104, 3.869], [-3.92, 5.434, 5.824], [-1.96, 6.775, 5.77], [0.029, 5.495, 5.77], [1.94, 6.874, 5.849], [0.07, 4.105, 7.7], [-0.022, 9.639, 7.793], [-1.841, 8.148, 7.641], [1.898, 8.258, 7.808], [-0.704, 5.353, 9.54], [-1.969, 7.225, 9.864], [1.802, 7.103, 9.922], [2.234, 4.436, 10.132], [-2.188, 3.812, 10.776], [-0.054, 4.414, 11.817], [0.005, 1.695, 11.848], [-0.059, 7.128, 12.092], [0.019, 9.907, 12.305], [-1.789, 4.251, 14.134], [1.796, 4.267, 14.118], [0.01, 1.482, 15.417], [0.006, 7.041, 15.568], [-0.003, 9.766, 17.428], [-0.001, 4.24, 17.371], [1.938, 7.006, 18.587], [-1.929, 7.007, 18.548]]}, "structure_relaxed_in_r2scan": {"lattice_angstrom": [[3.869, 5.472, 0.0], [-3.869, 5.472, 0.0], [0.018, -0.119, 38.269]], "species": ["Tb", "Tb", "Tb", "Tb", "P", "P", "Tb", "Tb", "P", "Al", "Tb", "P", "P", "Al", "P", "Al", "P", "Al", "Al", "Al", "P", "P", "Al", "P", "Al", "P", "Al", "P", "Al", "P", "Al", "P", "Al", "P", "Al", "P", "Al", "P", "Al", "P", "Al", "P", "Al", "P", "Al", "P", "Al", "P", "Al", "P", "P", "P", "Al", "Al", "Al", "P", "P", "Tb", "Al", "P", "Tb", "Tb", "P", "Tb", "Tb", "Tb", "Tb", "Tb", "Tb", "Tb", "Tb"], "cartesian_positions_angstrom": [[-1.909, 4.517, -17.741], [1.809, 4.421, -17.754], [0.109, 7.194, -16.033], [-0.114, 1.714, -16.042], [-0.071, 9.927, -15.899], [-1.923, 7.179, -14.209], [-1.961, 4.435, -14.023], [1.954, 4.452, -13.854], [1.894, 7.201, -13.711], [-0.275, 6.616, -12.668], [0.35, 1.756, -12.023], [-0.124, 4.428, -11.843], [-0.002, 9.957, -11.82], [1.367, 8.163, -11.508], [-1.958, 6.867, -9.687], [-0.01, 5.551, -9.745], [2.015, 6.861, -9.662], [0.082, 10.862, -9.588], [-1.99, 8.169, -7.752], [1.972, 8.234, -7.72], [0.009, 4.146, -7.787], [-0.026, 9.503, -7.703], [-3.868, 5.462, -5.802], [-1.943, 6.831, -5.798], [0.001, 5.471, -5.822], [1.944, 6.839, -5.807], [1.935, 2.736, -3.869], [0.0, 9.576, -3.869], [1.935, 8.208, -3.869], [0.0, 4.104, -3.869], [-3.869, 5.472, -1.935], [-1.935, 6.84, -1.935], [0.0, 5.472, -1.935], [1.935, 6.84, -1.935], [1.935, 2.736, 0.0], [0.0, 9.576, 0.0], [-1.935, 2.736, 0.0], [0.0, 4.104, 0.0], [-3.869, 5.472, 1.935], [-1.935, 6.84, 1.935], [0.0, 5.472, 1.935], [1.935, 6.84, 1.935], [-1.935, 8.208, 3.869], [0.0, 9.576, 3.869], [-1.935, 2.736, 3.869], [0.0, 4.104, 3.869], [-3.928, 5.439, 5.819], [-1.966, 6.774, 5.764], [0.032, 5.501, 5.783], [1.942, 6.888, 5.85], [0.07, 4.139, 7.732], [-0.031, 9.597, 7.748], [-1.871, 8.129, 7.65], [1.92, 8.283, 7.82], [-0.491, 5.503, 9.562], [-1.977, 7.191, 9.864], [1.805, 7.174, 9.946], [2.315, 4.468, 10.083], [-2.216, 3.905, 10.729], [-0.065, 4.412, 11.706], [0.003, 1.696, 11.928], [-0.037, 7.118, 12.123], [0.018, 9.885, 12.292], [-1.771, 4.345, 14.12], [1.79, 4.372, 14.088], [0.028, 1.575, 15.476], [0.026, 7.127, 15.597], [-0.002, 9.852, 17.414], [0.022, 4.327, 17.34], [1.954, 7.102, 18.636], [-1.896, 7.083, 18.57]]}}, {"contact_face": "(10-10)", "contact_strains_percent": [5.9, -2.8], "area_angstrom2": 63.5, "formula": "Al38P41Tb28", "electron_barrier_eV": 0.38, "hole_barrier_eV": 1.88, "interface_energy_J_per_m2": -1.68, "rough_electron_barriers_at_the_semiconductors_upper_and_lower_faces_from_the_field_in_its_middle_eV": [0.28, 0.47], "depth_of_the_deepest_atom_whose_bonding_differs_from_the_bulks_angstrom": 3.7, "k_mesh": [4, 4, 1], "largest_force_eV_per_angstrom": 0.109, "relaxation_settled": true, "thickest_mixed_layer_angstrom": 7.6, "contact_atoms": 28, "contact_atoms_over_3.6_angstrom_from_the_semiconductors": 2, "structure_from_the_learned_potential": {"lattice_angstrom": [[3.869, 5.472, 0.0], [-7.738, 5.472, 0.0], [2.694, -5.314, 39.033]], "species": ["Tb", "Tb", "Tb", "Tb", "Tb", "Tb", "Al", "P", "P", "Tb", "Tb", "Tb", "P", "Tb", "Tb", "P", "P", "Al", "Al", "Al", "Al", "P", "Al", "P", "Al", "P", "Al", "P", "Al", "P", "Al", "P", "Al", "P", "Al", "P", "Al", "P", "Al", "P", "Al", "P", "Al", "P", "Al", "P", "Al", "P", "Al", "P", "Al", "P", "Al", "P", "Al", "P", "Al", "P", "Al", "P", "Al", "P", "Al", "P", "Al", "P", "Al", "P", "P", "P", "P", "Al", "Al", "Al", "Al", "Al", "Al", "P", "P", "P", "Al", "Tb", "P", "Al", "Tb", "Tb", "P", "P", "Al", "P", "Tb", "Tb", "Tb", "Al", "Tb", "Tb", "P", "Tb", "Tb", "Tb", "P", "Tb", "Tb", "Tb", "Tb", "Tb", "Tb"], "cartesian_positions_angstrom": [[-2.226, 8.624, -15.776], [0.484, 1.113, -15.61], [-0.639, 4.696, -15.735], [-2.754, 2.21, -14.904], [-3.941, 5.553, -15.148], [2.419, 3.56, -14.194], [-1.655, 6.646, -13.605], [-0.248, 2.648, -13.334], [-0.757, 8.846, -13.155], [-6.131, 5.632, -12.396], [1.056, 6.289, -12.093], [-2.239, 4.29, -11.995], [-4.633, 9.842, -11.617], [-2.951, 7.7, -10.987], [0.617, 3.266, -10.588], [-1.871, 1.968, -9.832], [-5.702, 6.686, -9.687], [3.614, 5.628, -9.657], [-0.912, 5.891, -9.605], [-3.926, 5.091, -9.65], [-1.83, 7.983, -7.892], [-0.015, 4.267, -7.83], [-5.81, 8.207, -7.724], [-3.833, 9.513, -7.865], [-1.929, 2.845, -7.664], [-3.93, 4.055, -7.572], [-3.893, 5.502, -5.75], [-1.948, 6.83, -5.81], [-7.723, 5.412, -5.84], [-5.837, 6.846, -5.814], [0.023, 5.503, -5.79], [-1.887, 1.355, -5.824], [-1.935, 8.208, -3.869], [-3.869, 4.104, -3.869], [1.935, 2.736, -3.869], [-3.869, 9.576, -3.869], [-1.935, 2.736, -3.869], [0.0, 4.104, -3.869], [-3.869, 5.472, -1.935], [-1.935, 6.84, -1.935], [-7.738, 5.472, -1.935], [-5.804, 6.84, -1.935], [0.0, 5.472, -1.935], [-1.935, 1.368, -1.935], [-1.935, 8.208, 0.0], [-3.869, 4.104, 0.0], [-5.804, 8.208, 0.0], [-3.869, 9.576, 0.0], [-1.935, 2.736, 0.0], [0.0, 4.104, 0.0], [-3.869, 5.472, 1.935], [-1.935, 6.84, 1.935], [-7.738, 5.472, 1.935], [-5.804, 6.84, 1.935], [0.0, 5.472, 1.935], [-1.935, 1.368, 1.935], [-1.935, 8.208, 3.869], [-3.869, 4.104, 3.869], [-5.804, 8.208, 3.869], [-3.869, 9.576, 3.869], [-1.935, 2.736, 3.869], [0.0, 4.104, 3.869], [-3.885, 5.462, 5.784], [-1.95, 6.829, 5.812], [-7.743, 5.452, 5.808], [-5.815, 6.824, 5.826], [0.011, 5.509, 5.758], [-1.917, 1.389, 5.843], [0.034, 4.167, 7.688], [-3.922, 4.09, 7.72], [-3.876, 9.537, 7.774], [-1.917, 2.795, 7.759], [-5.832, 8.196, 7.749], [-1.94, 8.14, 7.768], [0.271, 5.477, 9.649], [-4.048, 5.472, 9.639], [-3.946, 10.979, 9.651], [-1.917, 6.661, 9.688], [-5.935, 6.965, 9.832], [-1.865, 1.618, 9.84], [1.195, 3.433, 11.282], [-2.067, 4.278, 11.433], [-4.075, 9.526, 11.62], [-2.274, 7.708, 11.781], [-5.568, 5.355, 12.314], [2.128, 6.403, 12.665], [-0.166, 8.241, 12.741], [-3.21, 6.206, 13.387], [-0.045, 3.634, 13.553], [0.638, 1.38, 14.343], [-4.731, 8.475, 14.19], [-2.898, 3.815, 15.013], [-0.864, 6.482, 14.826], [2.77, 5.897, 15.848], [-5.668, 5.77, 16.587], [0.358, 3.48, 16.6], [-1.275, 8.426, 16.922], [-2.631, 1.88, 17.976], [-2.127, 5.738, 17.993], [-4.119, 8.894, 17.725], [-4.569, 6.455, 19.119], [0.297, 4.83, 20.169], [-5.147, 3.59, 19.773], [0.514, 1.052, 19.86], [-2.219, 2.479, 21.349], [-2.968, 5.789, 21.346], [3.164, 3.433, 21.052]]}, "structure_relaxed_in_r2scan": {"lattice_angstrom": [[3.869, 5.472, 0.0], [-7.738, 5.472, 0.0], [2.742, -5.268, 38.943]], "species": ["Tb", "Tb", "Tb", "Tb", "Tb", "Tb", "Al", "P", "P", "Tb", "Tb", "Tb", "P", "Tb", "Tb", "P", "P", "Al", "Al", "Al", "Al", "P", "Al", "P", "Al", "P", "Al", "P", "Al", "P", "Al", "P", "Al", "P", "Al", "P", "Al", "P", "Al", "P", "Al", "P", "Al", "P", "Al", "P", "Al", "P", "Al", "P", "Al", "P", "Al", "P", "Al", "P", "Al", "P", "Al", "P", "Al", "P", "Al", "P", "Al", "P", "Al", "P", "P", "P", "P", "Al", "Al", "Al", "Al", "Al", "Al", "P", "P", "P", "Al", "Tb", "P", "Al", "Tb", "Tb", "P", "P", "Al", "P", "Tb", "Tb", "Tb", "Al", "Tb", "Tb", "P", "Tb", "Tb", "Tb", "P", "Tb", "Tb", "Tb", "Tb", "Tb", "Tb"], "cartesian_positions_angstrom": [[-2.191, 8.525, -15.819], [0.481, 1.146, -15.621], [-0.661, 4.709, -15.61], [-2.795, 2.236, -14.854], [-3.95, 5.514, -15.181], [2.492, 3.619, -14.273], [-1.704, 6.644, -13.542], [-0.228, 2.626, -13.302], [-0.82, 8.848, -13.17], [-6.1, 5.645, -12.362], [1.033, 6.28, -12.04], [-2.292, 4.246, -11.999], [-4.639, 9.832, -11.62], [-2.909, 7.754, -10.924], [0.602, 3.243, -10.599], [-1.855, 1.946, -9.806], [-5.697, 6.696, -9.662], [3.614, 5.631, -9.682], [-1.017, 5.848, -9.565], [-3.983, 5.079, -9.679], [-1.813, 8.01, -7.894], [-0.017, 4.269, -7.816], [-5.8, 8.227, -7.745], [-3.824, 9.529, -7.874], [-1.917, 2.843, -7.662], [-3.908, 4.056, -7.58], [-3.881, 5.505, -5.767], [-1.946, 6.846, -5.803], [-7.717, 5.413, -5.857], [-5.831, 6.859, -5.819], [0.014, 5.51, -5.796], [-1.887, 1.356, -5.811], [-1.935, 8.208, -3.869], [-3.869, 4.104, -3.869], [1.935, 2.736, -3.869], [-3.869, 9.576, -3.869], [-1.935, 2.736, -3.869], [0.0, 4.104, -3.869], [-3.869, 5.472, -1.935], [-1.935, 6.84, -1.935], [-7.738, 5.472, -1.935], [-5.804, 6.84, -1.935], [0.0, 5.472, -1.935], [-1.935, 1.368, -1.935], [-1.935, 8.208, 0.0], [-3.869, 4.104, 0.0], [-5.804, 8.208, 0.0], [-3.869, 9.576, 0.0], [-1.935, 2.736, 0.0], [0.0, 4.104, 0.0], [-3.869, 5.472, 1.935], [-1.935, 6.84, 1.935], [-7.738, 5.472, 1.935], [-5.804, 6.84, 1.935], [0.0, 5.472, 1.935], [-1.935, 1.368, 1.935], [-1.935, 8.208, 3.869], [-3.869, 4.104, 3.869], [-5.804, 8.208, 3.869], [-3.869, 9.576, 3.869], [-1.935, 2.736, 3.869], [0.0, 4.104, 3.869], [-3.884, 5.464, 5.793], [-1.953, 6.838, 5.809], [-7.746, 5.457, 5.827], [-5.812, 6.836, 5.821], [0.009, 5.508, 5.776], [-1.921, 1.4, 5.843], [0.028, 4.164, 7.694], [-3.921, 4.097, 7.706], [-3.879, 9.558, 7.788], [-1.92, 2.804, 7.786], [-5.833, 8.204, 7.761], [-1.944, 8.152, 7.783], [0.259, 5.489, 9.663], [-4.038, 5.456, 9.645], [-3.957, 10.995, 9.678], [-1.917, 6.669, 9.676], [-5.937, 6.957, 9.817], [-1.88, 1.62, 9.858], [1.249, 3.414, 11.272], [-2.044, 4.306, 11.493], [-4.086, 9.524, 11.594], [-2.28, 7.732, 11.763], [-5.554, 5.309, 12.329], [2.125, 6.422, 12.741], [-0.188, 8.249, 12.752], [-3.195, 6.228, 13.335], [-0.002, 3.591, 13.535], [0.668, 1.341, 14.341], [-4.705, 8.413, 14.192], [-2.917, 3.873, 15.012], [-0.899, 6.52, 14.887], [2.74, 5.823, 15.844], [-5.667, 5.705, 16.595], [0.334, 3.388, 16.595], [-1.292, 8.399, 16.98], [-2.608, 1.94, 17.938], [-2.122, 5.712, 18.015], [-4.122, 8.847, 17.736], [-4.566, 6.374, 19.085], [0.334, 4.845, 20.093], [-5.144, 3.571, 19.847], [0.541, 1.102, 19.818], [-2.128, 2.512, 21.244], [-2.986, 5.827, 21.342], [3.15, 3.48, 21.016]]}}], "notes_on_the_results": {"notes": ["in cells 1 and 2 the two interfaces together are rich in the semiconductor's anions, as the search could choose among a face's endings and add atoms; a real contact with fewer to draw on could have another barrier", "in all of its cells the two crystals have mixed, so the interface isn't abrupt: the barrier there is that of the mixed layer found, and not of the contact's own crystal and face, and the interface energy includes the heat of that reaction, as far as this thin cell and short search let it go", "the search could add or remove atoms at the chemical potentials given, as if from a reservoir, and the interface energy includes what that gained; had the two crystals been their only source, with pure elements left over, the same cells would give −1.38 J/m², or less if those elements reacted in turn"]}, "run_times": ["structure search with the learned potential PET-MAD, 2 runs (71 to 107 atoms): 429 to 531 s each on 16 vCPUs (AMD EPYC).", "r²SCAN relaxation in our DFT code, 2 runs (71 to 107 atoms): 55 to 187 s each on 16 vCPUs (AMD EPYC, Intel Xeon).", "r²SCAN single point in our DFT code (71 atoms): 214 s on 16 vCPUs (Intel Xeon).", "r²SCAN single point in our DFT code (107 atoms): 340 s on 16 vCPUs (Intel Xeon)."]}